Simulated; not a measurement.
{"formula": "Mg30CoTiO32", "space_group": "P4/mmm", "property": "band gap", "method": {"name": "HSE06, without phonons or spin–orbit coupling", "program": "dft", "known_error": "In our tests on 44 magnetic insulators of 3d metals, HSE06 missed the measured gap, mostly an edge of absorption, by 0.7 eV on average, and was usually too wide."}, "notes": ["Whether the gap is direct is left open, since the calculated cell is nearly 32 copies of a smaller one, whose bands it folds together.", "HSE06 can hold up moments and open a false gap in a compound that is really a metal, as many with one d electron or a mixed valence are.", "The remaining notes are on the crystal's structure and ground state.", "r²SCAN+U can choose the wrong magnetic order, or give one to a crystal that really has none."], "caution": "The crystal's structure or ground state is in some doubt; see the notes after the results.", "structure": {"cell": {"a": 8.435, "c": 8.42}, "sites": [["Mg", "1a", 0, 0, 0], ["Mg", "1b", 0, 0, 0.5], ["Mg", "2e", 0, 0.5, 0.5], ["Mg", "2f", 0, 0.5, 0], ["Mg", "4j", 0.2519, 0.2519, 0], ["Mg", "4k", 0.2485, 0.2485, 0.5], ["Mg", "8s", 0.2499, 0, 0.2489], ["Mg", "8t", 0.2483, 0.5, 0.2448], ["Co", "1c", 0.5, 0.5, 0], ["Ti", "1d", 0.5, 0.5, 0.5], ["O", "2g", 0, 0, 0.2509], ["O", "2h", 0.5, 0.5, 0.2666], ["O", "4i", 0, 0.5, 0.2522], ["O", "4l", 0.2487, 0, 0], ["O", "4m", 0.2499, 0, 0.5], ["O", "4n", 0.239, 0.5, 0], ["O", "4o", 0.2491, 0.5, 0.5], ["O", "8r", 0.2508, 0.2508, 0.2504]], "relaxed_in": "r²SCAN+U (U = 2.3 eV on Co and 1.4 eV on Ti)", "starting_structure": "a calculated one from the Materials Project"}, "values": {"band_gap_eV": 2.38, "gap_type": null, "least_direct_gap_eV": null, "sizes_of_the_largest_moments_within_atomic_spheres_μB": {"Co": 1.87, "Ti": 0.68}}, "ground_state": {"method": "r²SCAN+U", "program": "dft", "energy_above_hull_meV_per_atom": 40, "band_gap_eV": 1.62, "magnetic_order": "ferromagnetic", "kind_of_order_is_decided_in_this_method": false}, "notes_on_the_results": {"notes": ["The remaining notes are on the crystal's structure and ground state.", "The lowest calculated mixture of competing phases rests on the fitted energy of Co, with which that metal's compounds are usually off by 0.1 eV for each of its atoms, and seldom by over 0.3. Alloys and other metal-rich compounds of Co are left out in r²SCAN+U, and one of them might lower the mixture.", "The magnetic order is undecided, since the lowest states are too close to rank with confidence.", "The gap depends on the order: in r²SCAN+U and on the same k-points, another state, with opposed spins and no net moment, has a gap that is 0.05 eV wider."]}, "run_times": {"this_property": ["HSE06 single point with band energies (64 atoms, 8 k-points, bands at 2 k-points, spin-polarised): 58 s on 32 vCPUs (AMD EPYC)."]}}